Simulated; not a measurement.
{"formula": "HoCu4In", "space_group": "F-43m", "property": "surface energy and work function", "of": {"face": "(1 1 0)", "terminations": ["2 Cu, with HoCu2In at 1.26 Å beneath it as cut", "HoCu2In, with 2 Cu at 1.26 Å beneath it as cut"]}, "method": {"name": "r²SCAN on a slab", "program": "our DFT code", "known_error": "In our r²SCAN tests, work functions were 0.2 eV too low on average and up to 0.7 (37 faces of 16 crystals), and five elements' mean surface energies within 21% of measurement; compounds' are untested."}, "notes": ["The surface stress is rough: in our test on one face of a metal, it went from 0.8 to 1.9 N/m with the mesh and the thickness.", "The cut breaks 19.4 Cu–In (2.96 Å), 19.4 Ho–Cu (2.96 Å), 16.6 Cu–Cu (2.52 to 2.53 Å) and 5.5 Ho–In (3.09 Å) bonds per nm², for the two new faces together.", "The slab's two sides differ, so its energy and stress are their means, and any pair of numbers is in the order of the terminations.", "The slab is bare and stoichiometric. A learned potential (PET-OMat) chose its cut and starting positions, from which r²SCAN relaxed it, with its middle held. A reconstruction may have been missed, and no other thickness was tried.", "The remaining notes are on the crystal's structure and ground state.", "Ho is calculated as trivalent, with its 4f electrons held in the core, so their moment and levels are left out. Its PAW file is pslibrary's, regenerated with an added f projector that was set by agreement with VASP."], "structure": {"cell": {"a": 7.147}, "sites": [["Ho", "4a", 0, 0, 0], ["Cu", "16e", 0.6247, 0.6247, 0.6247], ["In", "4c", 0.25, 0.25, 0.25]], "relaxed_in": "r²SCAN", "starting_structure": "a calculated one from the Open Quantum Materials Database", "slab": {"atoms": 30, "thickness_A": 12.6, "surface_cell": {"a": 5.05, "b": 7.15, "gamma": 90.0}}}, "values": {"mean_surface_energy_J_per_m2": 1.65, "work_function_eV": [4.33, 3.84], "mean_tensile_surface_stress_averaged_over_directions_N_per_m": 1.2, "outer_atoms_move_out_from_slab_middle_A": [{"Cu": -0.21}, {"Ho": 0.0, "Cu": -0.19, "In": 0.12}]}, "ground_state": {"method": "r²SCAN", "program": "our DFT code", "energy_above_hull_meV_per_atom": 0, "magnetic_order_without_4f_moments": "none"}, "notes_on_the_results": {"notes": ["Another cut of this face gives 1.59 J/m²."]}, "run_times": {"this_property": ["The learned potential PET-OMat, first guess at the structure, which DFT may not use (6 atoms): 10 s on 4 vCPUs (AMD EPYC).", "The learned potential PET-OMat, screening and relaxations of candidate slabs, 4 runs (at most 112 atoms): from 44 s (1 face) to 2.1 min (7 faces) on 16 vCPUs (AMD EPYC), summing to 4.3 min.", "Our DFT code, r²SCAN relaxation in a fixed cell, 6 runs (cell with vacuum): from 22 s (24 atoms, 64 k-points, 4 steps) to 66 s (30 atoms, 48 k-points, 5 steps) on 16 vCPUs (AMD EPYC), summing to 4.6 min.", "Our DFT code, r²SCAN single point, 7 runs: from 33 s (24 atoms, 121 k-points, cell with vacuum) to 97 s (30 atoms, 88 k-points, cell with vacuum) on 16 vCPUs (AMD EPYC), summing to 7.2 min.", "Our DFT code, r²SCAN single point, 3 runs (6 atoms): from 1.7 min (1,936 k-points) to 2.8 min (2,288 k-points) on 4 vCPUs (AMD EPYC), summing to 6.5 min.", "Together these used 4.7 vCPU-hours.", "These runs were for 6 cuts of its faces together."]}}